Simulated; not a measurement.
{"formula": "Na2Cu(CO3)(SO4)", "space_group": "P2_1/m", "property": "effective masses", "method": {"name": "r²SCAN without spin–orbit coupling or phonons, as the bare bands' conductivity masses, averaged over each edge's carriers at 300 K", "program": "The DFT code and BoltzTraP2 26.3.1"}, "notes": ["A carrier's mass is the harmonic mean over directions.", "The distance to the next band is the least at one k-point, among the states within 0.1 eV of the edge.", "A density-of-states mass is that of one band with both spins which would hold as many carriers.", "The moments are held in their order, which a real crystal may have lost at 300 K. Another order, even of nearly the same energy, can halve or double a heavy mass.", "Values are capped at 50 mₑ. A heavier mass is only rough, and the interpolation's noise can make it far too light.", "Coordinates of k are in the reciprocal axes of the conventional cell.", "The remaining notes are on the crystal's structure and ground state.", "r²SCAN can choose the wrong magnetic order, or give one to a crystal that really has none."], "caution": "Some of these results are doubtful; see the notes after them.", "values": {"electron_mass_mₑ": "over 50", "electron_masses_by_direction_mₑ": {"normal to the bc plane": "over 50", "along c": "over 50", "along b": "over 50"}, "electron_density_of_states_mass_mₑ": 22, "effective_density_of_conduction_states_at_300_K_per_cm3": 2.7e+21, "conduction_bottom_at": "near k = (0.21, 0.01, 0.08)", "distance_to_the_next_conduction_band_of_its_spin_eV": 0.0, "distance_to_the_conduction_bottom_of_the_other_spin_eV": 2.94, "hole_mass_mₑ": 2.3, "hole_masses_by_direction_mₑ": {"along b": 0.76, "at 3° from a": "over 50", "at 3° from the normal to the ab plane": "over 50"}, "hole_density_of_states_mass_mₑ": 7.2, "effective_density_of_valence_states_at_300_K_per_cm3": 4.8e+20, "valence_top_at": "zone-boundary point k = (0, 0.5, 0.5)", "distance_to_the_next_valence_band_of_its_spin_eV": 0.0, "distance_to_the_valence_top_of_the_other_spin_eV": 0.2}, "structure": {"cell": {"a": 4.997, "b": 7.162, "c": 8.547, "beta": 91.78}, "sites": [["Na", "4f", 0.2439, -0.0027, 0.2712], ["Cu", "2e", 0.7864, 0.25, 0.1409], ["C", "2e", 0.7279, 0.25, 0.4174], ["S", "2e", 0.2838, 0.25, 0.9075], ["O", "2e", 0.1606, 0.25, 0.0648], ["O", "2e", 0.5306, 0.25, 0.3133], ["O", "2e", 0.5845, 0.25, 0.9361], ["O", "2e", 0.6955, 0.25, 0.561], ["O", "2e", 0.9605, 0.25, 0.3533], ["O", "4f", 0.207, 0.081, 0.8209]], "relaxed_in": "r²SCAN", "starting_structure": "a calculated one from the Materials Project"}, "ground_state": {"method": "r²SCAN", "program": "dft", "energy_above_hull_meV_per_atom": 32, "magnetic_order": "ferromagnetic", "kind_of_order_is_decided_in_this_method": false}, "notes_on_the_results": {"notes": ["Electrons, whose edge lies at a point near k = (0.21, 0.01, 0.08): 73 mₑ normal to the bc plane, 170 along c and 280 along b, with a harmonic mean of 130. Their density-of-states mass, that of one band with both spins which would hold as many carriers as all their valleys do, is 22.4 mₑ. At the edge's own wavevector, the next band of its spin lies 0.03 eV higher. Among the states within 0.1 eV of the edge, that vertical distance falls to zero. The other spin's edge lies about 2.94 eV higher.", "Holes, whose edge lies at the zone-boundary point k = (0, 0.5, 0.5): 0.76 mₑ along b, 63 at 3° from a and 350 at 3° from the normal to the ab plane, with a harmonic mean of 2.26. Their density-of-states mass, that of one band with both spins which would hold as many carriers as all their valleys do, is 7.18 mₑ. Two bands of one spin meet at the edge, to within 5 meV. The other spin's edge lies about 0.20 eV lower.", "HSE06 puts the valence top at Γ, so the holes' masses may differ from these.", "The gap of these bands, 1.51 eV, is well under HSE06's, 3.68, but HSE06 can overstate the gaps of such compounds, so either may be the nearer.", "The remaining notes are on the crystal's structure and ground state.", "The magnetic order is undecided, since the lowest states are too close to rank with confidence.", "Without a U, the gap in r²SCAN of a compound with moments on an open d shell can be several times too narrow."], "on_the_method": {"known_error": "We have no test on magnets or on bands as narrow as its electrons', whose masses depend strongly on the functional, and whose real carriers often hop as small polarons."}}, "run_times": {"this_property": ["r²SCAN single point with band energies, 6 runs (24 atoms, 144 k-points, spin-polarised): from 26 s (bands at 1 k-point) to 82 s (bands at 320 k-points) on 16 vCPUs, summing to 4.9 min.", "BoltzTraP2, band interpolation and Boltzmann transport (24 atoms, 6 bands, 559 irreducible k-points): 7 s on 4 vCPUs (AMD EPYC).", "Together these used 79 vCPU-minutes."]}}